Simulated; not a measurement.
{"formula": "Zr2Co3Sn2", "space_group": "R3m", "property": "magnetic moments under pressure", "method": {"name": "r²SCAN, from cells of slightly less and more volume with the shape and atoms relaxed, at 0 K", "program": "dft", "known_error": "In our tests of r²SCAN on three strongly magnetic metals, the net moment's fall with pressure was within 12% of the measured one in two of them, but three times too small in YFe₂, and in 29 crystals whose d ln m/d ln V was 1 or more, another meta-GGA found no magnetic order in half, and typically differed by a factor of two in the rest."}, "notes": ["The values leave out spin–orbit coupling.", "The remaining notes are on the crystal's structure and ground state.", "r²SCAN puts the magnetic metals Cr, Fe and Co too low in energy beside many of their compounds, so one that has been made can seem unstable, most of all where that element is among its competing phases.", "r²SCAN can give a metal moments that are too large, or that the real one lacks, and can choose the wrong order."], "caution": "The crystal's structure or ground state is in some doubt; see the notes after the results.", "structure": {"cell": {"a": 4.381, "c": 21.365}, "sites": [["Zr", "3a", 0, 0, 0], ["Zr", "3a", 0, 0, 0.4923], ["Co", "3a", 0, 0, 0.1237], ["Co", "3a", 0, 0, 0.619], ["Co", "3a", 0, 0, 0.8722], ["Sn", "3a", 0, 0, 0.2494], ["Sn", "3a", 0, 0, 0.7445]], "relaxed_in": "r²SCAN", "starting_structure": "a calculated one from the Open Quantum Materials Database"}, "values": {"log_moment_slope_with_log_volume": 3.25, "hydrostatic_bulk_modulus_GPa": 133}, "ground_state": {"method": "r²SCAN", "program": "dft", "energy_above_hull_meV_per_atom": 16, "magnetic_order": "antiferromagnetic"}, "notes_on_the_results": {"notes": ["With 2% less and more volume (steps of 0.02 in ln V), and the shape and atoms relaxed, in the same magnetic order, the pressure changes by +2.80 and −2.53 GPa, which is a bulk modulus of 133 GPa. Each 1% of volume changes a by 0.32% and c by 0.35%.", "The integral of the spin density's size, which is 0.55 μB per atom, changes by −6.55% when squeezed and by +6.44% when stretched, so d ln m/d ln V is 3.25.", "The remaining notes are on the crystal's structure and ground state.", "In its magnetic order, a distortion strains the crystal by up to 0.6% and shifts atoms by up to 0.03 Å, which is averaged out in the structure that is given."]}, "run_times": {"this_property": ["r²SCAN relaxation in a fixed cell, 7 runs (14 atoms, 384 k-points, spin-polarised): from 68 s (2 steps) to 1.8 min (4 steps) on 16 vCPUs (AMD EPYC), summing to 10 min."]}}